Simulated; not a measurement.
{"formula": "KH4F5", "space_group": "I4_1/a", "property": "phonon spectrum", "method": {"name": "harmonic phonons by finite displacements in r²SCAN", "program": "The DFT code for the forces and phonopy 4.13 for the interpolation, with our own scripts for the force constants and sums", "known_error": "In our tests of r²SCAN on insulators without moments, the highest optical frequency at Γ, without any longitudinal shift, was typically 1.3% from the measured one (91 crystals) and the entropy at 298 K 1.2% (62), with nine in ten within about 6 and 4%, but one soft polar mode was 30% too low."}, "notes": ["The force constants are from frozen waves at 4 distinct wavevectors, on a superlattice that is at least 12 Å across.", "The LO–TO splitting is from Born charges and ε∞ found by perturbation theory with r²SCAN.", "The sums over the modes are given whether or not the crystal survives to each temperature, and leave out anharmonicity and thermal expansion.", "An instability between the calculated wavevectors could be missed, as could a weak one to a uniform strain.", "The Debye temperature is that of a Debye spectrum with the same mean frequency, and can lie far from the usual one, which rests on the sound waves.", "The dispersion's lines are in the reciprocal axes of the conventional cell, and run from Γ up to the wave that doubles the primitive cell. A point with * is interpolated, which is least sure for the lowest branches, and can make a real mode imaginary. At ζ = 0 the longitudinal modes have their shift for that direction.", "Wavevectors q are in the reciprocal axes of the conventional cell.", "The remaining notes are on the crystal's structure and ground state.", "The gap of a halide in r²SCAN is typically 25 to 35% too narrow, by our tests."], "caution": "The crystal's structure or ground state is in some doubt; see the notes after the results.", "values": {"has_imaginary_modes": false, "highest_frequency_cm-1": 3404, "optical_frequencies_at_gamma_cm-1": [69, 69, 79, 79, 83, 83, 88, 88, 89, 94, 94, 113, 115, 115, 117, 117, 122, 137, 153, 160, 160, 164, 165, 165, 175, 302, 304, 340, 346, 353, 353, 357, 357, 779, 793, 793, 818, 818, 822, 899, 946, 946, 947, 964, 965, 965, 970, 979, 1010, 3024, 3034, 3034, 3036, 3036, 3054, 3379, 3404], "frequencies_at_zone_boundary_cm-1": {"q = (0, 0, 1)": [45, 45, 54, 54, 69, 69, 79, 79, 81, 81, 84, 84, 101, 101, 112, 112, 117, 117, 131, 131, 132, 132, 150, 150, 172, 172, 185, 185, 304, 304, 349, 349, 353, 353, 357, 357, 794, 794, 797, 797, 817, 817, 939, 939, 942, 942, 968, 968, 981, 981, 1002, 1002, 3021, 3021, 3052, 3052, 3088, 3088, 3393, 3393], "q = (1/2, 1/2, 0)": [46, 46, 50, 50, 62, 62, 74, 74, 83, 83, 84, 84, 93, 93, 112, 112, 128, 128, 134, 134, 145, 145, 156, 156, 170, 170, 170, 170, 303, 303, 343, 343, 358, 358, 360, 360, 790, 790, 803, 803, 817, 817, 927, 927, 940, 940, 967, 967, 989, 989, 990, 990, 3029, 3029, 3045, 3045, 3076, 3076, 3398, 3398], "q = (1/2, 0, 1/2)": [46, 53, 55, 59, 64, 73, 77, 78, 82, 85, 85, 87, 100, 104, 107, 110, 119, 119, 127, 130, 137, 140, 155, 161, 167, 170, 175, 178, 304, 305, 343, 346, 354, 357, 359, 362, 785, 795, 796, 807, 816, 819, 915, 937, 945, 952, 957, 962, 984, 986, 995, 1002, 3022, 3031, 3039, 3040, 3053, 3135, 3388, 3401]}, "dispersion_cm-1": {"(ζ, 0, 0)": {"ζ = 0": [0, 0, 0, 69, 69, 79, 83, 83, 88, 88, 88, 89, 94, 94, 113, 115, 116, 117, 117, 122, 137, 153, 160, 164, 165, 165, 175, 192, 302, 304, 340, 346, 353, 357, 357, 366, 779, 793, 795, 818, 818, 822, 899, 946, 947, 964, 965, 965, 970, 979, 991, 1010, 3024, 3034, 3034, 3036, 3054, 3161, 3379, 3404], "ζ = 1/2*": [50, 51, 55, 58, 64, 76, 76, 79, 81, 84, 85, 89, 96, 104, 108, 109, 116, 121, 128, 128, 134, 146, 156, 160, 168, 173, 174, 175, 303, 306, 343, 346, 354, 358, 358, 363, 785, 793, 797, 808, 816, 819, 915, 937, 946, 950, 959, 963, 986, 988, 989, 1002, 3021, 3034, 3035, 3037, 3059, 3133, 3388, 3401], "ζ = 1": [45, 45, 54, 54, 69, 69, 79, 79, 81, 81, 84, 84, 101, 101, 112, 112, 117, 117, 131, 131, 132, 132, 150, 150, 172, 172, 185, 185, 304, 304, 349, 349, 353, 353, 357, 357, 794, 794, 797, 797, 817, 817, 939, 939, 942, 942, 968, 968, 981, 981, 1002, 1002, 3021, 3021, 3052, 3052, 3088, 3088, 3393, 3393]}, "(ζ, ζ, 0)": {"ζ = 0": [0, 0, 0, 69, 69, 79, 83, 83, 88, 88, 88, 89, 94, 94, 113, 115, 116, 117, 117, 122, 137, 153, 160, 164, 165, 165, 175, 192, 302, 304, 340, 346, 353, 357, 357, 366, 779, 793, 795, 818, 818, 822, 899, 946, 947, 964, 965, 965, 970, 979, 991, 1010, 3024, 3034, 3034, 3036, 3054, 3161, 3379, 3404], "ζ = 1/4*": [25, 38, 53, 62, 63, 71, 77, 78, 82, 85, 91, 94, 96, 106, 108, 109, 117, 117, 125, 130, 136, 153, 155, 162, 164, 169, 173, 180, 302, 305, 343, 343, 355, 356, 358, 367, 782, 794, 797, 812, 817, 820, 907, 940, 945, 950, 965, 966, 979, 985, 988, 1005, 3028, 3035, 3039, 3039, 3045, 3137, 3385, 3403], "ζ = 1/2": [46, 46, 50, 50, 62, 62, 74, 74, 83, 83, 84, 84, 93, 93, 112, 112, 128, 128, 134, 134, 145, 145, 156, 156, 170, 170, 170, 170, 303, 303, 343, 343, 358, 358, 360, 360, 790, 790, 803, 803, 817, 817, 927, 927, 940, 940, 967, 967, 989, 989, 990, 990, 3029, 3029, 3045, 3045, 3076, 3076, 3398, 3398]}, "(0, 0, ζ)": {"ζ = 0": [0, 0, 0, 69, 69, 79, 79, 83, 83, 88, 88, 94, 94, 97, 114, 115, 115, 117, 117, 122, 137, 153, 160, 160, 164, 165, 165, 198, 302, 304, 346, 353, 353, 354, 357, 357, 779, 793, 793, 818, 818, 822, 928, 946, 946, 947, 964, 965, 965, 970, 1010, 1016, 3034, 3034, 3036, 3036, 3054, 3126, 3379, 3404], "ζ = 1/2*": [27, 27, 41, 64, 64, 78, 79, 79, 83, 86, 87, 87, 94, 103, 110, 112, 112, 125, 126, 126, 136, 138, 154, 154, 170, 170, 174, 194, 302, 305, 347, 352, 353, 353, 357, 357, 784, 793, 793, 814, 818, 818, 930, 944, 944, 952, 960, 967, 967, 982, 1004, 1012, 3025, 3025, 3047, 3047, 3063, 3115, 3384, 3401], "ζ = 1": [45, 45, 54, 54, 69, 69, 79, 79, 81, 81, 84, 84, 101, 101, 112, 112, 117, 117, 131, 131, 132, 132, 150, 150, 172, 172, 185, 185, 304, 304, 349, 349, 353, 353, 357, 357, 794, 794, 797, 797, 817, 817, 939, 939, 942, 942, 968, 968, 981, 981, 1002, 1002, 3021, 3021, 3052, 3052, 3088, 3088, 3393, 3393]}}, "density_of_states": {"bin_width_cm-1": 200, "percent_of_modes": [47, 13, 0, 5, 21, 1, 0, 0, 0, 0, 0, 0, 0, 0, 0, 10, 2, 1]}, "mean_frequency_cm-1": 755, "mean_frequency_by_element_cm-1": {"K": 126, "H": 1579, "F": 222}, "debye_temperature_of_the_mean_frequency_K": 1449, "widest_gap_cm-1": 2004, "branch_groups": [{"branches": 28, "range_cm-1": [0, 198], "kinetic_energy_percent": {"F": 77, "K": 21}}, {"branches": 2, "range_cm-1": [302, 306], "kinetic_energy_percent": {"F": 94}}, {"branches": 6, "range_cm-1": [340, 368], "kinetic_energy_percent": {"F": 93}}, {"branches": 6, "range_cm-1": [779, 822], "kinetic_energy_percent": {"H": 98}}, {"branches": 10, "range_cm-1": [899, 1016], "kinetic_energy_percent": {"H": 96}}, {"branches": 6, "range_cm-1": [3020, 3161], "kinetic_energy_percent": {"H": 94}}, {"branches": 2, "range_cm-1": [3379, 3404], "kinetic_energy_percent": {"H": 95}}], "zero_point_energy_meV_per_atom": 140.5, "vibrational_free_energy_meV_per_atom": {"50 K": 140, "100 K": 137, "200 K": 123, "298 K": 103, "600 K": 10, "1000 K": -159}, "vibrational_entropy_J_per_K_mol_atoms": {"50 K": 3.3, "100 K": 8.9, "200 K": 17.0, "298 K": 22.9, "600 K": 35.2, "1000 K": 45.6}, "isochoric_heat_capacity_J_per_K_mol_atoms": {"50 K": 5.8, "100 K": 10.0, "200 K": 13.5, "298 K": 15.7, "600 K": 19.4, "1000 K": 21.4}, "isochoric_specific_heat_at_298_K_J_per_g_K": 1.14, "mean_on_site_force_constant_N_per_m": {"K": 45, "H": 216, "F": 220}, "rms_displacement_along_one_axis_at_298_K_Å": {"K": 0.177, "H": 0.217, "F": 0.213}, "rms_displacement_along_one_axis_at_0_K_Å": {"K": 0.068, "H": 0.139, "F": 0.089}, "rms_displacement_by_axis_at_298_K_Å": {"K": {"c": 0.171, "perpendicular to c": 0.18}, "H": {"c": 0.221, "perpendicular to c": 0.216}, "F": {"c": 0.21, "perpendicular to c": 0.215}}}, "structure": {"origin_choice": 2, "cell": {"a": 6.215, "c": 12.791}, "sites": [["K", "4a", 0, 0.25, 0.125], ["H", "16f", 0.1218, 0.0961, 0.6885], ["F", "4b", 0, 0.25, 0.625], ["F", "16f", 0.2045, 0.4927, 0.2714]], "relaxed_in": "r²SCAN", "starting_structure": "a measured one from the Crystallography Open Database"}, "ground_state": {"method": "r²SCAN", "program": "dft", "energy_above_hull_meV_per_atom": 0, "magnetic_order": "none"}, "notes_on_the_results": {"notes": ["The optical frequencies at Γ are without the shift of the longitudinal modes, which takes none above the highest.", "The zone's boundary is listed only where a wave doubles the cell. The softest mode there has 75% of its kinetic energy on F and 23% on K, and moves the atoms mostly perpendicular to c. F moves furthest.", "The remaining notes are on the crystal's structure and ground state.", "Its volume ends 8% smaller than in the measured structure from which it began, which is beyond the usual error."]}, "run_times": {"this_property": ["r²SCAN single point (20 atoms, 4×4×4 k-mesh): 10 s on 4 vCPUs (AMD EPYC).", "r²SCAN single point, 71 runs: from 6 s (20 atoms, 4×4×4 k-mesh) to 21 s (40 atoms, 32 k-points) on 16 vCPUs, summing to 14 min.", "r²SCAN DFPT permittivity and Born charges with their ground state (20 atoms, 36 k-points, further k-points of its own for the field's response): 9 s on 16 vCPUs (AMD EPYC).", "phonopy, phonon spectrum and thermal properties from given force constants (20 atoms): 10 s on 4 vCPUs (AMD EPYC).", "phonopy, phonon density of states from given force constants (20 atoms): 5 s on 4 vCPUs (AMD EPYC).", "phonopy, phonon dispersion from given force constants (20 atoms): 1 s on 4 vCPUs (AMD EPYC).", "Together these used 3.8 vCPU-hours."]}}